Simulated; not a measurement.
{"formula": "MnTe", "space_group": "P6_3/mmc", "property": "magnetic ground state among collinear orders", "method": {"name": "r²SCAN+rVV10", "program": "dft", "known_error": "On insulators without a U in our tests, it told rightly whether a magnet has a net moment or is an antiferromagnet in 124 of 135, missed measured ordered moments by 0.4 μB on average, and gave an order to 9 of 22 that really have none. Its competing phases and elements may have used one too. Put on one zero, their energies agreed within 0.13 meV per atom in nine of ten, but about one magnetic run in fifty ended in another state."}, "notes": ["The moments are spins alone, and a site's is that within a sphere whose radius is about 0.4 of its atom's shortest bond.", "The values with spin–orbit coupling rest on a further run, with no atom moved and the spins started along c. All the others leave it out.", "A real form can lie above another if it is made at high pressure or temperature. DFT can also misrank two forms, as r²SCAN puts rutile above anatase, and hcp Co above bcc.", "Without a U, the gap in r²SCAN+rVV10 of a compound with moments on an open d shell can be several times too narrow.", "With spin–orbit coupling a gap in r²SCAN+rVV10 is usually too narrow, so it needn't be nearer the real one than the gap without."], "caution": "Some of these results are doubtful; see the notes after them.", "values": {"magnetic_order": "antiferromagnetic", "kind_of_order_is_decided_in_this_method": true, "net_moment_μB_per_formula_unit": 0.0, "site_moments_μB": {"Mn": [4.35, -4.35]}, "with_spin_orbit": {"sizes_of_spin_moments_μB": {"Mn": 4.35}}, "without_it_on_the_same_k_points": {"sizes_of_spin_moments_μB": {"Mn": 4.35}}, "list_of_orders": [{"order": "the ground state's order (spins opposed in all of the Mn–Mn pairs at 3.36 Å, none at 4.15 Å and all at 5.33 Å)", "energy_meV_per_magnetic_atom": -149}, {"order": "spins opposed in all of the Mn–Mn pairs at 3.36 Å, 2/3 at 4.15 Å and 1/3 at 5.33 Å", "energy_meV_per_magnetic_atom": -110}, {"order": "spins opposed in half of the Mn–Mn pairs at 3.36 Å, none at 4.15 Å and half at 5.33 Å", "energy_meV_per_magnetic_atom": -92}, {"order": "spins opposed in half of the Mn–Mn pairs at 3.36 Å, 2/3 at 4.15 Å and half at 5.33 Å", "energy_meV_per_magnetic_atom": -88}, {"order": "parallel spins", "energy_meV_per_magnetic_atom": 0}]}, "structure": {"cell": {"a": 4.108, "c": 6.576}, "sites": [["Mn", "2a", 0, 0, 0], ["Te", "2c", "1/3", "2/3", 0.25]], "relaxed_in": "r²SCAN+rVV10", "starting_structure": "a measured one from the Crystallography Open Database"}, "measured": ["The measured magnetic order is antiferromagnetic, with ferromagnetic planes stacked antiferromagnetically along c (quoted by Kriegner et al., Nature Communications, 2016).", "The measured ordered moment of its Mn atoms is 4.62 μB, at 2 K, by neutron diffraction, on a single crystal (Pan et al., arXiv:2610.13444, 2026).", "A real order can be non-collinear, or repeat over a longer distance than any of the few arrangements that are calculated.", "An ordered moment that is measured by neutrons includes the orbital part, and in an antiferromagnet is lowered by zero-point fluctuations of the spins, while a calculated one is the spin within a sphere."], "ground_state": {"method": "r²SCAN+rVV10", "program": "dft", "energy_above_hull_meV_per_atom": 12}, "notes_on_the_results": {"notes": ["By their coarse meshes of k-points, the list's energies can be several meV off.", "The crystal lies 12 meV per atom above another structure of this formula, one from our own calculations in space group P4/nmm.", "Spins are opposed in all of the Mn–Mn pairs at 3.29 Å and in none at 4.11 Å. The spins form alternating (001) layers, 3.3 Å apart.", "This is the lowest state found from six collinear starts. The list's distances and energies, per Mn, are from rougher runs with fewer k-points, on the structure relaxed from parallel spins. With the two compared states relaxed and with the full k-points, this state lies 163 meV per Mn below parallel spins. The list leaves out further states, from −67 up. In the list, the state at 0 is a metal."]}}